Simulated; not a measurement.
{"material": "amorphous SiO₂/largely crystalline HfO₂ with an oxide layer of 50% La and 50% Zr, at 3.6×10¹⁴ cations/cm²", "family": "thinner and thicker dipole layers between amorphous silica and largely crystalline hafnia", "design": {"dopant": "La", "codopant": "Zr", "share": 50, "cations": 4}, "added_cations_1e14_per_cm2": {"La": 1.81, "Zr": 1.81}, "method": "Learned potentials made this structure. NEP89 quenched the two films, and PET-MAD relaxed them, and then, with every mass set to 25 u, melted the middle of the stack at 5000 K, held it at 3200 K for 4.5 ps, cooled it to 1400 K in 9 ps and then to 100 K, and relaxed it. r²SCAN at 500 eV (PAW, Γ point, dipole correction) then relaxed it for up to 12 steps, towards 0.12 eV/Å. Atoms tagged 0 stayed where the potentials put them, and those tagged 2 moved as one body. The undoped stacks' and crystalline oxides' values were calculated beforehand in the DFT code, with the same PAW files. A threshold shift is the vacuum step of a blank, which is the same stack with a layer of HfO₂, less this stack's. The blank's layer has as many cations as this one. What HSE06 adds to the blank is taken from a blank with eight. No cell was tested for whether bonds still join the silica to the hafnia.", "check_against_measurements": "At this dose the method failed its check. With La, Al and Y, mean shifts from the blank were 0.165 V off, where predicting no shift gives 0.166, though the three came out in the measured order. From the stack with no layer, which wasn't the check's zero, they were 0.05 V off. The measured values were interpolated or scaled from other doses, and the other elements and quantities are unchecked at this one. Measured with La alone, in other stacks: −55 mV for each 10¹⁴/cm² (Suarez-Segovia et al., IEEE Electron Device Letters), and −0.35 V from a cap of unknown dose (Sato et al., VLSI Symposium 2008). No measured shift was compared for Zr.", "limits": "There is no silicon channel, gate metal or fixed charge, and the layer was put at the interface by hand. The potentials have no explicit long-range electrostatics. PET-MAD's energies favour large dipoles more than r²SCAN's do, so it probably exaggerates differences between layers. The slab's free faces can set its gap. The melt's height is fixed by an assumed volume for each oxide, which the added thickness mostly repeats.", "note": "This is one small glass. Its step scatters from glass to glass by 0.6 to 1.2 V, depending on the layer, so only the mean of many is a prediction. A state's shares are as the DFT code divides it among the atoms, and another division would give other shares.", "zero_of_the_shifts": "The blank only adds HfO₂ to HfO₂, which should shift nothing, yet its vacuum step lies 0.21 ± 0.05 V from that of the stack with no layer, for an unknown cause. So the zero of these shifts is unsure by about that much, and those from the blank were mostly more negative than the measured ones.", "threshold_shift_of_all_cells_V": {"mean": -0.257, "standard_error": 0.071, "cells": 127, "mean_from_the_stack_with_no_layer": -0.046}, "r2SCAN": {"vacuum_step_hafnia_less_silica_eV": -1.035, "slab_gap_eV": 4.404, "highest_filled_state_shares": {"O": 0.95, "Si": 0.0, "Hf": 0.03, "Zr": 0.01, "La": 0.0}, "lowest_empty_state_shares": {"O": 0.52, "Si": 0.29, "Hf": 0.08, "Zr": 0.0, "La": 0.1}, "threshold_shift_V": -0.697, "largest_force_left_eV_per_angstrom": 0.076, "dopants": {"La": {"effective_coordination_number": 2.57, "oxygen_bond_angstrom": 2.25, "share_of_its_oxygens_on_Si": 0.43, "share_of_its_oxygens_on_Hf": 0.57}, "Zr": {"effective_coordination_number": 5.52, "oxygen_bond_angstrom": 2.084, "share_of_its_oxygens_on_Si": 0.45, "share_of_its_oxygens_on_Hf": 0.45}}, "Si_O_Si_bridges": 43, "oxygens_on_one_Si": 10, "O_O_bonds": 0}, "structure_from_the_learned_potentials": {"cell_angstrom": [10.5, 10.5, 28.0], "elements": "O O O O Si O O Si Si Si O O Si O O O O Si Si O O O O O Si Si O Si O O O O O Si Si Si O Si Si Si Si O O O O O O Si O O O O O O O O O O Si Si Si O O Si O O Si O O O Si O O O O O Hf O O Hf O O O O Hf O O O O O O O Hf O Hf O Hf O O Hf O O Hf Hf Hf Hf O Hf Hf O O Hf O O Hf O O O O O O Hf Hf O Hf O O O O O Hf Hf Hf O O Hf O Hf O O Hf O O O Zr O La Zr O La O O O O O", "tags": "10110100000110001001000101100101011111111000110110010101111011101001000121111222212212211111221112221112111221121212212121112112121222221221122211111111111", "positions_angstrom": [[0.832, 7.993, 9.946], [8.428, 9.501, 7.466], [1.257, 2.477, 9.627], [8.575, 3.438, 10.723], [6.46, 1.243, 5.989], [9.051, 9.435, 11.802], [7.334, 5.438, 5.706], [0.918, 10.482, 6.503], [5.293, 10.36, 8.234], [8.407, 6.592, 6.164], [3.147, 2.494, 6.072], [7.57, 5.448, 14.32], [8.607, 9.958, 10.321], [2.041, 4.934, 6.042], [6.105, 4.55, 7.956], [6.341, 0.931, 7.582], [5.163, 10.421, 9.819], [0.314, 2.493, 8.316], [7.405, 8.448, 8.161], [1.937, 10.478, 10.086], [0.814, 1.424, 7.226], [8.409, 8.034, 5.334], [5.873, 8.886, 7.773], [4.701, 5.105, 10.227], [0.693, 5.272, 6.91], [5.227, 10.392, 11.413], [6.527, 9.618, 12.042], [3.574, 0.929, 6.117], [9.287, 2.164, 8.709], [6.219, 2.882, 9.607], [3.861, 0.274, 7.593], [5.419, 1.375, 12.037], [2.281, 0.068, 5.605], [0.878, 9.477, 9.329], [8.689, 4.998, 11.115], [8.852, 4.506, 14.048], [7.793, 0.876, 10.347], [0.675, 6.378, 9.741], [7.88, 2.383, 9.685], [7.544, 6.998, 14.817], [1.616, 1.422, 10.821], [7.872, 6.982, 7.657], [10.147, 10.115, 5.555], [5.003, 0.852, 5.319], [4.088, 9.501, 12.095], [7.124, 5.415, 11.364], [0.218, 3.897, 7.575], [7.904, 9.459, 12.925], [1.064, 2.898, 13.83], [9.927, 5.966, 6.139], [1.153, 6.205, 8.138], [0.938, 7.247, 13.994], [7.592, 0.254, 5.329], [9.967, 10.208, 9.557], [3.555, 4.084, 8.083], [8.237, 2.671, 16.899], [4.995, 6.507, 12.446], [6.029, 7.186, 15.336], [4.261, 2.409, 12.475], [6.264, 4.364, 6.324], [5.517, 5.234, 11.651], [8.274, 0.198, 13.888], [9.581, 5.885, 10.07], [4.898, 4.13, 8.996], [3.988, 2.108, 14.052], [6.743, 2.852, 5.874], [3.355, 4.049, 6.457], [0.389, 1.256, 11.859], [0.94, 9.397, 7.707], [4.732, 4.597, 5.769], [8.635, 9.6, 5.856], [7.684, 8.746, 9.723], [4.456, 9.621, 20.865], [8.87, 7.579, 15.492], [0.772, 0.678, 18.4], [10.45, 1.219, 15.472], [9.918, 1.587, 13.572], [7.224, 0.875, 22.625], [1.927, 9.619, 20.659], [0.684, 2.621, 22.247], [7.224, 7.877, 22.637], [2.945, 2.11, 11.549], [7.224, 4.37, 22.631], [4.781, 4.375, 22.674], [1.783, 8.464, 15.256], [4.781, 7.869, 22.676], [4.46, 2.623, 20.86], [8.43, 4.214, 19.069], [0.725, 8.763, 17.113], [8.45, 8.051, 19.05], [2.841, 4.288, 18.947], [0.222, 6.078, 17.861], [5.929, 2.622, 22.254], [9.703, 9.621, 20.868], [2.176, 1.64, 14.917], [8.464, 2.949, 13.791], [7.042, 2.633, 18.581], [4.782, 0.874, 22.676], [7.176, 6.13, 20.676], [5.928, 9.621, 22.257], [7.481, 7.974, 13.463], [2.924, 7.907, 19.056], [9.679, 1.141, 17.319], [0.679, 6.122, 22.25], [2.059, 2.46, 18.481], [2.188, 9.712, 18.432], [8.429, 0.983, 19.077], [3.341, 7.871, 21.145], [5.924, 6.122, 22.257], [0.24, 3.056, 17.782], [3.305, 9.44, 16.801], [8.588, 7.873, 21.158], [9.866, 4.678, 15.279], [7.174, 9.623, 20.672], [6.45, 6.026, 18.598], [4.458, 6.124, 20.857], [10.037, 4.375, 22.678], [5.854, 4.151, 18.464], [1.978, 7.875, 22.623], [6.003, 8.232, 18.018], [9.704, 6.125, 20.864], [9.455, 4.527, 17.307], [7.174, 9.765, 18.516], [3.24, 0.85, 19.055], [3.344, 4.373, 21.142], [3.614, 7.922, 14.578], [9.5, 5.038, 12.588], [1.931, 2.624, 20.659], [5.67, 9.804, 14.761], [1.978, 4.368, 22.616], [2.343, 6.124, 18.323], [3.346, 0.872, 21.142], [8.592, 4.374, 21.157], [10.038, 0.873, 22.677], [9.707, 2.625, 20.864], [0.683, 9.619, 22.249], [7.963, 6.038, 17.29], [8.595, 0.873, 21.154], [1.978, 0.87, 22.613], [2.54, 6.803, 16.479], [9.472, 7.767, 17.356], [1.928, 6.128, 20.663], [10.035, 7.87, 22.681], [7.18, 2.627, 20.67], [4.496, 7.778, 16.602], [1.842, 10.277, 14.427], [6.259, 1.209, 15.237], [5.107, 8.31, 13.401], [2.775, 2.204, 16.666], [1.531, 5.414, 13.098], [6.207, 0.913, 17.688], [4.541, 6.201, 17.863], [4.933, 3.893, 12.425], [8.622, 9.83, 17.099], [1.527, 5.642, 10.882]]}, "structure_after_r2SCAN": {"cell_angstrom": [10.5, 10.5, 28.0], "elements": "O O O O Si O O Si Si Si O O Si O O O O Si Si O O O O O Si Si O Si O O O O O Si Si Si O Si Si Si Si O O O O O O Si O O O O O O O O O O Si Si Si O O Si O O Si O O O Si O O O O O Hf O O Hf O O O O Hf O O O O O O O Hf O Hf O Hf O O Hf O O Hf Hf Hf Hf O Hf Hf O O Hf O O Hf O O O O O O Hf Hf O Hf O O O O O Hf Hf Hf O O Hf O Hf O O Hf O O O Zr O La Zr O La O O O O O", "tags": "10110100000110001001000101100101011111111000110110010101111011101001000121111222212212211111221112221112111221121212212121112112121222221221122211111111111", "positions_angstrom": [[0.81, 7.996, 9.939], [8.428, 9.501, 7.466], [1.244, 2.494, 9.629], [8.537, 3.476, 10.696], [6.46, 1.243, 5.989], [8.971, 9.464, 11.832], [7.334, 5.438, 5.706], [0.918, 10.482, 6.503], [5.293, 10.36, 8.234], [8.407, 6.592, 6.164], [3.147, 2.494, 6.072], [7.426, 5.481, 14.266], [8.573, 9.972, 10.332], [2.041, 4.934, 6.042], [6.105, 4.55, 7.956], [6.341, 0.931, 7.582], [5.138, 10.446, 9.815], [0.314, 2.493, 8.316], [7.405, 8.448, 8.161], [1.891, 10.495, 10.101], [0.814, 1.424, 7.226], [8.409, 8.034, 5.334], [5.873, 8.886, 7.773], [4.673, 5.135, 10.197], [0.693, 5.272, 6.91], [5.151, 10.459, 11.409], [6.438, 9.673, 12.036], [3.574, 0.929, 6.117], [9.287, 2.164, 8.709], [6.187, 2.881, 9.588], [3.861, 0.274, 7.593], [5.345, 1.443, 12.032], [2.281, 0.068, 5.605], [0.852, 9.482, 9.332], [8.625, 5.039, 11.082], [8.719, 4.547, 14.017], [7.773, 0.897, 10.345], [0.642, 6.386, 9.734], [7.862, 2.397, 9.673], [7.386, 7.021, 14.798], [1.555, 1.436, 10.832], [7.872, 6.982, 7.657], [10.147, 10.115, 5.555], [5.003, 0.852, 5.319], [3.99, 9.594, 12.09], [7.06, 5.45, 11.329], [0.218, 3.897, 7.575], [7.797, 9.497, 12.928], [0.936, 2.94, 13.834], [9.927, 5.966, 6.139], [1.153, 6.205, 8.138], [0.77, 7.294, 14.005], [7.592, 0.254, 5.329], [9.934, 10.192, 9.565], [3.555, 4.084, 8.083], [8.063, 2.663, 16.876], [4.942, 6.579, 12.405], [5.879, 7.202, 15.326], [4.182, 2.467, 12.481], [6.264, 4.364, 6.324], [5.453, 5.287, 11.634], [8.15, 0.241, 13.892], [9.534, 5.916, 10.044], [4.898, 4.13, 8.996], [3.883, 2.165, 14.053], [6.743, 2.852, 5.874], [3.355, 4.049, 6.457], [0.31, 1.288, 11.85], [0.94, 9.397, 7.707], [4.732, 4.597, 5.769], [8.635, 9.6, 5.856], [7.664, 8.751, 9.725], [4.262, 9.61, 20.861], [8.708, 7.586, 15.491], [0.601, 0.674, 18.38], [10.312, 1.252, 15.455], [9.806, 1.625, 13.554], [7.03, 0.864, 22.621], [1.733, 9.608, 20.655], [0.49, 2.61, 22.243], [7.03, 7.866, 22.632], [2.87, 2.135, 11.569], [7.03, 4.359, 22.627], [4.587, 4.364, 22.669], [1.641, 8.495, 15.249], [4.587, 7.858, 22.672], [4.266, 2.612, 20.856], [8.268, 4.202, 19.061], [0.561, 8.766, 17.096], [8.284, 8.039, 19.04], [2.655, 4.284, 18.943], [0.055, 6.075, 17.843], [5.735, 2.611, 22.25], [9.509, 9.61, 20.864], [2.057, 1.683, 14.906], [8.352, 2.989, 13.748], [6.879, 2.631, 18.581], [4.588, 0.863, 22.672], [6.982, 6.119, 20.672], [5.734, 9.61, 22.253], [7.338, 8.026, 13.468], [2.737, 7.894, 19.055], [9.52, 1.14, 17.297], [0.485, 6.111, 22.246], [1.876, 2.456, 18.477], [2.013, 9.703, 18.428], [8.265, 0.982, 19.07], [3.147, 7.861, 21.141], [5.73, 6.112, 22.253], [0.058, 3.049, 17.781], [3.148, 9.437, 16.812], [8.394, 7.862, 21.154], [9.702, 4.71, 15.272], [6.98, 9.612, 20.668], [6.287, 6.027, 18.588], [4.264, 6.113, 20.853], [9.843, 4.364, 22.674], [5.7, 4.153, 18.455], [1.784, 7.864, 22.619], [5.844, 8.235, 18.0], [9.51, 6.114, 20.86], [9.291, 4.523, 17.298], [7.016, 9.762, 18.509], [3.053, 0.842, 19.049], [3.15, 4.362, 21.138], [3.469, 7.945, 14.556], [9.395, 5.087, 12.575], [1.737, 2.613, 20.655], [5.518, 9.838, 14.753], [1.784, 4.358, 22.612], [2.18, 6.12, 18.304], [3.152, 0.861, 21.138], [8.398, 4.363, 21.153], [9.844, 0.862, 22.672], [9.513, 2.614, 20.86], [0.489, 9.608, 22.245], [7.792, 6.026, 17.274], [8.401, 0.862, 21.15], [1.784, 0.859, 22.609], [2.389, 6.813, 16.461], [9.313, 7.765, 17.344], [1.734, 6.117, 20.659], [9.841, 7.859, 22.676], [6.986, 2.617, 20.666], [4.333, 7.774, 16.59], [1.727, 10.32, 14.441], [6.161, 1.238, 15.241], [4.967, 8.371, 13.388], [2.603, 2.262, 16.66], [1.394, 5.44, 13.123], [6.048, 0.911, 17.701], [4.38, 6.202, 17.864], [4.84, 3.957, 12.415], [8.457, 9.83, 17.094], [1.464, 5.645, 10.893]]}, "run_times": ["melt and quench of 2 cells with the learned potential PET-MAD, 64 runs (155 atoms): 3,767 to 5,596 s each on 4 vCPUs (AMD EPYC, Intel Xeon).", "r²SCAN relaxation, 128 runs (155 atoms): 109 to 782 s each on 16 vCPUs (AMD EPYC, Intel Xeon).", "HSE06 single point, 3 runs (155 atoms): 532 to 714 s each on 16 vCPUs (AMD EPYC, Intel Xeon)."]}